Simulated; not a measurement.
{"formula": "FeRuRhGa", "space_group": "F-43m", "property": "optical response and colour of a metal", "method": {"name": "r²SCAN", "program": "dft", "known_error": "In our tests on 21 metals, its reflectance near 633 nm missed the measured one by 4 percentage points in the median, but by 19 to 28 in copper, TiN and AuAl₂, and in an earlier test by 38 in VN."}, "notes": ["The spectrum is that of independent particles, without local fields or spin–orbit coupling. The free electrons' damping isn't calculated, but taken as 0.1 eV. The transitions between bands are smeared by 0.1 eV, and their lifetimes, which would smooth peaks and dips, are left out.", "A reflectance is a flat surface's at normal incidence, and the colour is that of its mirror reflection in daylight. They and ε are means over polarisations. The film is free-standing and has that mean ε, and the sunlight is AM1.5G. The sphere is far smaller than the wavelength, and a value for a range is a mean over photon energy.", "These are the figures of the magnetic order that is given, and can change much with that order. The plasma energy and colour can be far off if the moments are false.", "The lowest plasmon is taken as the first energy at which ε₁ rises through zero with an ε₂ under 2, or under 5 if that zero is sharp. The strongest peak of energy loss can lie far higher. Over 8 eV ε₁ often grazes zero, so the plasmon can be many eV wide, and another zero could have counted. Its energy hasn't been tested against measurement.", "The remaining notes are on the crystal's structure and ground state.", "r²SCAN can give a metal moments that are too large, or that the real one lacks, and can choose the wrong order."], "values": {"unscreened_plasma_energy_of_free_electrons_eV": 4.65, "lowest_plasmon_eV": 19.49, "interband_onset_eV": null, "reflectance_percent": {"450 nm": 63, "550 nm": 55, "633 nm": 58, "650 nm": 58}, "permittivity_at_633_nm": {"ε1": 10, "ε2": 33}, "interband_ε2": {"0.5 eV": 23, "0.75 eV": 16, "1 eV": 13, "1.25 eV": 13, "1.5 eV": 23, "2 eV": 32, "3 eV": 19, "5 eV": 7.4}, "colour_CIELAB": {"L*": 80, "a*": 1, "b*": -5, "C*": 5}, "sunlight_absorbed_by_an_opaque_piece_percent": 44, "daylight_through_a_10_nm_film_percent": 14, "absorption_of_a_small_sphere_in_water_um2_per_um3": {"400 to 700 nm": 8.9, "700 to 1350 nm": 4.0}, "mean_interband_ε2_from_800_to_2500_nm": 17}, "structure": {"cell": {"a": 5.97}, "sites": [["Fe", "4a", 0, 0, 0], ["Ru", "4c", 0.25, 0.25, 0.25], ["Rh", "4d", 0.75, 0.75, 0.75], ["Ga", "4b", 0.5, 0.5, 0.5]], "relaxed_in": "r²SCAN", "starting_structure": "a calculated one from the Alexandria database"}, "ground_state": {"method": "r²SCAN", "program": "dft", "energy_above_hull_meV_per_atom": 0, "magnetic_order": "ferromagnetic"}, "notes_on_the_results": {"notes": ["The mean ε₁ first rises through zero at 0.96 eV, but with an ε₂ of 17 that is too damped to count as a plasmon. The lowest zero that is sharp, or has little loss, is the plasmon at 19.49 eV.", "Up to 8 eV, the mean ε₂ of the transitions between bands has local peaks of 33 at 1.9 eV and 36 at 2.4 eV. It is already over 1 at 0.3 eV, the lowest energy that is looked at, so no onset is given. A clear window, in which it stays under 1 just above the plasmon, is looked for only where the plasmon lies under 5 eV.", "Between 0.5 and 5 eV, a small sphere of it in water absorbs with its most prominent peak at 1.00 eV, where its cross-section for each volume is 6.2 μm² per μm³ and ε is 1.9 + 16i. By 5 eV that cross-section has risen further, to 72. The sphere's plasmon needs ε₁ near −3.5 and a small ε₂."]}, "run_times": {"this_property": ["r²SCAN single point with independent-particle optics (4 atoms, 16×16×16 k-mesh, 67 bands, k·p interpolation between the k-points, spin-polarised): 87 s on 4 vCPUs (AMD EPYC)."]}}